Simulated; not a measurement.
{"property": "capture of carriers at a defect's level", "host": "β-Ga₂O₃", "formula": "Ga2O3", "space_group": "C2/m", "defect": "Cl on a site of O next to Zn on a site of Ga", "symbol": "Cl_O–Zn_Ga", "level": "(+2/+1)", "lies_on": "site 1 of Ga's 2 kinds (4 O at a mean 1.84 Å in the crystal) and site 1 of O's 3 kinds (3 Ga at a mean 1.91 Å in the crystal)", "method": "Every value is calculated by DFT, and not measured, in our plane-wave PAW DFT code. Each is under its method's name: the screened hybrid HSE06; DD-r²SCAN, which is r²SCAN with a share of 1/ε∞ = 0.265 of unscreened exact exchange; the middle-range hybrid HISS; or plain r²SCAN, whose gap is too narrow. The cell has 170 sites, on r²SCAN's lattice, with one mean-value k-point and smooth cutoffs centred on 510 eV (HSE06 and HISS) and 540 eV (DD-r²SCAN and r²SCAN). Each charge's start came from a search of many sites, shapes and spins in r²SCAN and HSE06, on an earlier build. HSE06 relaxed those starts. To find two states that a downhill path joins, one charge's structure is then given the other charge and relaxed. Each method relaxed both states at those spins, and followed each along the line through the minima, with closed shells kept unpolarised. Lower electronic states were searched for at both minima's structures, and not at the other points. The points take a looser SCF tolerance than the default, which moved a test's energy by under 0.2 meV. Where the carrier leaves its orbital on the defect, the difference of the two curves is extended as a straight line. Levels have Kumagai and Oba's correction (Phys. Rev. B 89, 195205), and count from that method's own band edges. The ions beyond the cell are added, as a second vibration that a point charge displaces, to the relaxation energies, Huang–Rhys factors, light, barriers and cross-sections. Cross-sections follow Alkauskas, Yan and Van de Walle (Phys. Rev. B 90, 075202), on each method's anharmonic curves. All take HSE06's electron–phonon coupling with the bands within 26 meV of the edge, uncorrected for the cell's charge, and a point charge's Sommerfeld factor at HSE06's harmonic mean mass. That analysis is by our own code. There is no spin–orbit coupling, dispersion term, vibrational entropy or narrowing of the gap by vibrations.", "lab_check": {"result": "This kind missed most of the marks that were set before it was compared with measurements. Only its levels passed. The figures are HSE06's, mostly for Si, Ge and GaN, and no gate oxide or silicon nitride was checked.", "levels": "Passed in HSE06 and DD-r²SCAN, and missed in the other two. 55 of 57 were found, and missed by 0.13 eV on average (10% of the gap), and by up to 0.67. DD-r²SCAN's missed by 0.13, HISS's by 0.18 and r²SCAN's by 0.28. Differences within a host missed by 0.14 eV, which is 90% of their mean size, though those over 0.2 eV had the right sign in 93% of pairs. The only three in oxides (Ga₂O₃ and ZnO) were all about 0.4 eV too shallow (34 to 71% of their depth). HSE06's gaps of GaN and AlN are 8% too narrow, and the other hybrids' 5 to 16% too wide. Oxides' gaps may be further off.", "relaxation_energies": "Missed. 20 were too large by 0.17 eV on average (53% of the measured mean), as an offset and not a factor, and the other hybrids' were larger still. In GaN about 0.07 eV of that comes from how the measured ones are defined. Changes within a host were good to 28%, and those over 0.1 eV had the right sign in 96% of pairs. Ten phonon energies were 37% too low, largely as they leave out the ions beyond the cell.", "light": "Missed. All 16 energies were too low, by 0.45 eV on average (17%; DD-r²SCAN's missed by 12% and HISS's by 11%) and by up to 1.3 in ZnO, though changes over 0.2 eV within a host all had the right sign. Ten widths in GaN were within 11% on average, but their order was unreliable.", "cross_sections": "Missed badly. 30 of 44 got a value. The 16 that release under three times their relaxation energy were off by a median factor of 10, and by up to 10⁵. The other 14 were off by a median factor of about 6,000, and by up to 10¹⁰ or more, nearly all too low, as were all 7 at attractive centres.", "barriers": "Missed. The cross-sections' own had a value for only 11, which missed by 0.02 eV on average, or as much as their size. Of the 16 classical barriers on the curves, 8 were under 0.1 eV, and the rest were 0.12 to 2.3 eV. So a high barrier or a small cross-section here doesn't show that the real capture is slow."}, "known_error": "A random sample, of 69 levels of 25 defects, was repeated in HSE06 in a cell about twice as large, at one k-point. In gaps over 2 eV the levels moved by 0.3% of the gap on average, the relaxation energies by 1.5% of their mean and the barriers by 5% of theirs. In narrower gaps those were 1.3%, 7% and 27%, the last mostly in a few cases. Cross-sections typically moved under twofold, but at worst by over 10⁵ (in Ge). By the later, fuller set of those repeats, about one in nine distances between the minima, and one in seven Huang–Rhys factors, moved by 10% or more. Searching 26 crossings in all coordinates changed their barriers by about 20% of their mean, and lowered 5 by over 0.1 eV. In a small cell, VASP's HSE06 repeated 172 sums of the two relaxation energies to 0.3% of their mean in the wider gaps, and to 0.5% in the narrower. In one more it ended in another electronic state, and was 55% higher. A barrier that rests on an extended curve is rough. Searching 61 defects again, with three times the random moves, found a lower state at 7 of their 183 stable charges (4%).", "definitions": "Q is the mass-weighted distance along the straight line from the higher charge's minimum (x = 0) to the lower's (x = 1). A charge's relaxation energy is its energy at the other's structure above its own minimum. Its phonon energy is from the cell's curvature along Q about that minimum, and its Huang–Rhys factor counts the phonons in its relaxation. A barrier on the curves is the least classical energy at which the two states meet, with the carrier at its band's edge. Tunnelling or a crossing off the line can make a real activation energy far lower, and a repulsive centre's field adds to it. Marcus's is (released − λ)²/4λ, for the mean relaxation energy λ, where the two are within twofold. A capture is inverted if it releases more than the final charge's relaxation energy. Light's energies are vertical ones, between the level and that band's edge. They're given where they lie in the gap and both charges keep the carrier on the defect, and don't show that it glows. A width is at half height, for a Gaussian. It takes one vibration along the line for all those in the cell, and so is narrower than they would give wherever soft and stiff ones both take part. A cross-section is for direct capture by many phonons alone, into one final structure, and is the coefficient over √(3kT/m), with the density-of-states mass. It leaves out capture through excited or hydrogen-like states, other vibrations, Auger capture and light, so a real one can be far larger. The carrier is taken to be in its band, though many oxides trap holes by themselves. A host's atom between the sites, with an empty site beside it, has sometimes just swung aside by about 1 Å, with its bonds whole. A small v is a vacancy.", "notes_with_values_in_HSE06_unless_they_name_another_method": ["In this host HSE06 traps a hole with no defect, about 0.24 eV from its band's edge. So a defect binds one only by as much as its level is deeper than that.", "Some of these results are doubtful; see the notes after them."], "band_gap_eV": {"HSE06": 4.21, "DD-r²SCAN": 5.54, "HISS": 5.39, "r²SCAN": 3.02}, "level_above_valence_band_eV": {"HSE06": 0.52, "DD-r²SCAN": 0.89, "HISS": 1.04, "r²SCAN": -0.95}, "distance_between_the_minima_u½Å": {"HSE06": 4.83, "DD-r²SCAN": 4.98, "HISS": 4.99, "r²SCAN": 6.54}, "longest_move_of_an_atom_Å": {"HSE06": 0.7, "DD-r²SCAN": 0.72, "HISS": 0.73, "r²SCAN": 0.72}, "part_of_each_relaxation_energy_from_ions_beyond_the_cell_eV": 0.3, "states": [{"charge": 2, "net_spin_μB": 0, "structure_in_HSE06": "One Cl lies 0.85 Å from a 3-fold site of O, with 1 O at 1.65 Å, 1 Zn at 2.54 Å and 1 Ga at 2.55 Å. One Zn lies 0.87 Å from a 4-fold site of Ga, with 3 O at 1.85 to 1.91 Å and 1 Cl at 2.54 Å. Those two atoms are 2.54 Å apart. Of the host's other atoms, these have drawn apart: Ga–O from 1.94 to 2.81 Å.", "relaxation_energy_eV": {"HSE06": 1.97, "DD-r²SCAN": 2.44, "HISS": 3.05}, "phonon_energy_meV": {"HSE06": 75, "DD-r²SCAN": 79, "HISS": 84}, "Huang_Rhys_factor": {"HSE06": 26.0, "DD-r²SCAN": 31.0, "HISS": 37.0}}, {"charge": 1, "net_spin_μB": 1, "structure_in_HSE06": "One Cl lies 0.45 Å from a 3-fold site of O, with 1 Zn at 2.37 Å, 2 Ga at 2.37 to 2.45 Å and 7 O at 2.72 to 3.05 Å. One Zn lies 0.62 Å from a 4-fold site of Ga, with 3 O at 1.86 to 1.91 Å and 1 Cl at 2.37 Å. Those two atoms are 2.37 Å apart.", "relaxation_energy_eV": {"HSE06": 3.35, "DD-r²SCAN": 3.75, "HISS": 3.8, "r²SCAN": 3.56}, "phonon_energy_meV": {"HSE06": 29, "DD-r²SCAN": 32, "HISS": 32}, "Huang_Rhys_factor": {"HSE06": 110.0, "DD-r²SCAN": 110.0, "HISS": 110.0}}], "electron_capture": {"reaction": "Cl_O–Zn_Ga(+2) + e⁻ → Cl_O–Zn_Ga(+1)", "centre": "attractive", "energy_released_eV": {"HSE06": 3.68, "DD-r²SCAN": 4.65, "HISS": 4.35, "r²SCAN": 3.97}, "barrier_rests_on_an_extended_curve_in": "HSE06, DD-r²SCAN and HISS", "barrier_on_the_curves_eV": {"HSE06": 0.02, "HISS": 0.05}, "Marcus's_barrier_eV": {"HSE06": 0.1, "DD-r²SCAN": 0.19, "HISS": 0.06}, "emitted_light_eV": {"HSE06": 0.33, "DD-r²SCAN": 0.9, "HISS": 0.56, "r²SCAN": 0.41}, "no_cross_section": "No usable electron–phonon coupling was obtained."}, "hole_capture": {"reaction": "Cl_O–Zn_Ga(+1) + h⁺ → Cl_O–Zn_Ga(+2)", "centre": "repulsive", "energy_released_eV": {"HSE06": 0.52, "DD-r²SCAN": 0.89, "HISS": 1.04, "r²SCAN": -0.95}, "Marcus's_barrier_eV": {"HSE06": 0.43, "DD-r²SCAN": 0.39, "HISS": 0.42}, "absorbed_light_that_frees_the_carrier_eV": {"HSE06": 3.88, "DD-r²SCAN": 4.64, "HISS": 4.83, "r²SCAN": 2.61}, "doubts_on_the_cross_section": "A point charge overstates the repulsion of so heavy or weakly screened a carrier.", "direct_multiphonon_cross_section_at_300_K_cm²": {"HSE06": "under 1e-24", "DD-r²SCAN": "under 1e-24", "HISS": "under 1e-24"}, "in_HSE06": {"coupling_eV_per_u½Å": 0.019, "coupling_taken_at": "Cl_O–Zn_Ga(+2)", "Sommerfeld_factor_at_300_K": 1.4e-05}}, "agreement_between_methods": {"the_level_lies": {"in the gap's lower half": "HSE06, DD-r²SCAN and HISS", "outside the gap": "r²SCAN"}, "the_lower_barrier_on_the_curves_is": {"the electron's": "HSE06, DD-r²SCAN and HISS"}, "the_electron's_capture_is": {"inverted": "HSE06, DD-r²SCAN and HISS"}, "the_hole's_capture_is": {"not inverted": "HSE06, DD-r²SCAN and HISS"}, "range_of_λ_among_the_hybrids_as_percent_of_its_mean": 25}, "atoms_in_HSE06": {"orbital_that_takes_the_carrier": "By Löwdin's projections at x = 0.5 and one k-point, which can make like atoms differ, it has 43% on O1 (mostly p) and 31% on Cl1 (mostly p), and 5% on the half of the atoms that is furthest from the defect.", "bonds_and_near_distances_that_change_most_Å_from_+2_to_+1": ["O1–Cl1 1.651 → 2.722", "Ga4–O1 2.811 → 2.119", "Ga2–Cl1 2.946 → 2.454", "Ga1–Cl1 2.545 → 2.366", "Cl1–Zn1 2.536 → 2.366", "O1–Ga3 2.267 → 2.132"], "columns": "atom | place at x = 0, in Å from the defect's middle | move to x = 1, in Å | moments at x = 0 and 1, in μB | Bader charges likewise", "nearest_atoms": ["Cl1 | 0.70 -0.16 1.05 | -0.23 0.26 0.24 | 0.00 0.07 | 0.16 -0.61", "Zn1 | -0.70 0.16 -1.05 | 0.08 0.01 0.23 | 0.00 0.00 | 1.33 1.32", "O1 | 2.10 -0.94 0.68 | 0.49 -0.39 -0.31 | 0.00 0.79 | -0.90 -0.81", "O2 | -1.45 1.76 -0.48 | -0.02 0.04 -0.07 | 0.00 0.00 | -1.32 -1.32", "O3 | -1.48 -1.46 -0.55 | 0.00 0.00 -0.01 | 0.00 0.00 | -1.32 -1.32", "O4 | 1.08 0.20 -1.73 | -0.01 -0.02 0.03 | 0.00 0.00 | -1.33 -1.33", "Ga1 | -0.34 -1.55 2.91 | 0.02 0.05 -0.06 | 0.00 0.00 | 2.01 2.01", "Ga2 | -0.32 1.88 2.91 | 0.02 -0.05 -0.07 | 0.00 0.00 | 2.00 2.01", "Ga3 | 2.90 0.34 -1.02 | -0.01 -0.05 0.03 | 0.00 0.00 | 2.04 2.05", "Ga4 | 2.89 -3.02 -1.05 | -0.03 0.07 0.08 | 0.00 0.01 | 2.02 2.05"]}, "curves_in_HSE06": {"columns": "x | Q in u½Å | the cell's energy in eV above its own minimum, of Cl_O–Zn_Ga(+2) | of Cl_O–Zn_Ga(+1). Brackets mark a point that the curve leaves out, as one charge's electrons are changing their state there or before it, and a dash one that wasn't obtained.", "points": ["-0.32 | -1.55 | 2.662 | –", "-0.25 | -1.22 | 1.449 | –", "-0.18 | -0.87 | 0.628 | –", "-0.13 | -0.61 | 0.276 | (3.944)", "0.00 | 0.00 | 0.000 | 3.056", "0.17 | 0.80 | 0.289 | 1.818", "0.33 | 1.61 | 0.862 | 0.984", "0.50 | 2.41 | 1.396 | 0.490", "0.67 | 3.22 | (1.672) | 0.211", "0.83 | 4.02 | (1.718) | 0.057", "1.00 | 4.83 | (1.670) | 0.000", "1.27 | 6.12 | (1.739) | 0.204", "1.45 | 6.99 | (2.078) | 0.636", "1.64 | 7.90 | (2.845) | 1.447", "1.81 | 8.74 | (4.092) | 2.668"]}, "host_crystal": {"primitive_cell_Å": ["0.0000 3.0398 0.0000", "-1.3888 0.0000 5.6410", "6.1283 -1.5199 0.0022"], "supercell_matrix": [[-2, -2, -1], [-4, 1, 0], [1, -1, -2]], "nearest_image_Å": 12.6, "means_over_directions_in_r²SCAN": {"optical_permittivity": 3.78, "static_permittivity": 11.0, "mean_longitudinal_optical_phonon_meV": 80}, "masses_of_one_band_and_valley_in_HSE06": {"electron": {"density_of_states": 0.27, "harmonic_mean": 0.27}, "hole": {"density_of_states": 3.7, "harmonic_mean": 3.6}}}, "notes_on_the_results": {"notes_with_values_in_HSE06_unless_they_name_another_method": ["At the other charge's structure Cl_O–Zn_Ga(+2) has a lower electronic state than the one whose values are given: by 0.87 eV in HSE06 (net spin 2 μB), 1.40 eV in DD-r²SCAN (net spin 2 μB) and 1.57 eV in HISS (net spin 2 μB).", "This Cl_O–Zn_Ga(+1) lies 0.20 eV above the lowest that was found at that charge, and so is metastable. The level between the two charges' lowest states is at 0.32 eV from the valence band's edge.", "In HSE06 the relaxation energy of Cl_O–Zn_Ga(+2) is from a calculated point that the curves leave out, where the carrier has partly spread. The extended curve passes above it, at 3.57 eV, since the spreading lowers that point and the extension can overshoot.", "In HSE06, DD-r²SCAN and HISS an atom moves by over 0.6 Å, so one straight vibration describes the change only roughly.", "In DD-r²SCAN the relaxation energy of Cl_O–Zn_Ga(+2) is from a calculated point that the curves leave out, where the carrier has partly spread. The extended curve passes above it, at 2.83 eV, since the spreading lowers that point and the extension can overshoot.", "In HISS the relaxation energy of Cl_O–Zn_Ga(+2) is from a calculated point that the curves leave out, where the carrier has partly spread. The extended curve passes above it, at 3.52 eV, since the spreading lowers that point and the extension can overshoot.", "In r²SCAN the level lies outside the gap, so one of the two charges would give up its carrier to a band.", "In r²SCAN the two states didn't keep one localised orbital and their own minima along the line, so there are no curves."]}, "run_times": ["HSE06 relaxation and search for lower electronic states in our DFT code, 4 runs (170 atoms): 23 to 50 s each on one H100.", "HSE06 in our DFT code: both charges' relaxations, the points of both curves, and the searches for lower electronic states (170 atoms): 237 s on one H100.", "HSE06 relaxation of the perfect supercell, and band edges in the primitive cell, in our DFT code (170 atoms): 19 s on one H200.", "HSE06 electron–phonon couplings with the band edges in our DFT code (170 atoms): 79 s on one H100.", "DD-r²SCAN in our DFT code: both charges' relaxations, the points of both curves, and the searches for lower electronic states (170 atoms): 395 s on one H100.", "DD-r²SCAN relaxation of the perfect supercell, and band edges in the primitive cell, in our DFT code (170 atoms): 17 s on one H200.", "HISS in our DFT code: both charges' relaxations, the points of both curves, and the searches for lower electronic states (170 atoms): 363 s on one H100.", "HISS relaxation of the perfect supercell, and band edges in the primitive cell, in our DFT code (170 atoms): 51 s on one H200.", "r²SCAN in our DFT code: both charges' relaxations, the points of both curves, and the searches for lower electronic states (170 atoms): 1,110 s on 32 vCPUs (AMD EPYC 9755).", "r²SCAN relaxation of the perfect supercell, and band edges in the primitive cell, in our DFT code (170 atoms): 20 s on 32 vCPUs (AMD EPYC)."]}